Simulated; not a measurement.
{"formula": "Cs2LiMnCl6", "space_group": "C2/m", "property": "magnetocrystalline anisotropy and orbital moments", "method": {"name": "r²SCAN with spin–orbit coupling, in the projected form, by second variation", "program": "dft", "known_error": "Our tests hardly cover such a crystal, and so don't give its error. r²SCAN has no unique form for spins that can tilt. On 60 random magnets with small cells, in the DFT code but with older PAW data and coarser k-meshes, the spin–orbit part in its multicollinear form, which we trust less, differed from the projected form's by a median of 21%, and had the other sign for 6. In the projected form, second variation came within 10% of self-consistent runs for 56 of the 58 of those that had both."}, "notes": ["These values belong to the calculated collinear order, which may well not be the real one, and another order would have others.", "None of the insulators with first-row d³ or high-spin d⁵ ions that we set against measurement had a measured anisotropy over 0.3 meV per magnetic atom. Where the calculated one was larger, PBE and r²SCAN have differed by as much as a factor of two or three.", "An element's sites are numbered as they come in the structure.", "The remaining notes are on the crystal's structure and ground state.", "In our tests on five chlorides and bromides, the gap in r²SCAN with a U was up to 1.5 eV too narrow.", "r²SCAN+U+rVV10 can choose the wrong magnetic order, or give one to a crystal that really has none."], "caution": "Some of these results are doubtful; see the notes after them.", "structure": {"cell": {"a": 12.533, "b": 7.021, "c": 6.028, "beta": 90.7}, "sites": [["Cs", "4i", 0.3278, 0, 0.753], ["Li", "2a", 0, 0, 0], ["Mn", "2c", 0, 0, 0.5], ["Cl", "4i", 0.1634, 0, 0.2458], ["Cl", "8j", 0.0749, 0.2341, 0.7261]], "relaxed_in": "r²SCAN+U+rVV10 (U = 1.7 eV on Mn)", "starting_structure": "a calculated one, made by putting other elements into a structure from the Materials Project or the Crystallography Open Database and relaxing it with the learned potential PET-OMat"}, "values": {"anisotropy_constant_MJ_per_m3": 0.23, "anisotropy_energy_meV_per_magnetic_atom": 0.38, "easy_axis": "[−0.72 0 1]", "direction_is_clear_of_the_known_error": null, "spin_magnetisation_T": 0.18, "orbital_moments_μB": {"spins along [−0.72 0 1]": {"Mn": -0.008}, "spins along b": {"Mn": 0.005}}}, "ground_state": {"method": "r²SCAN+U+rVV10", "program": "dft", "energy_above_hull_meV_per_atom": 0, "magnetic_order": "ferromagnetic", "kind_of_order_is_decided_in_this_method": false}, "notes_on_the_results": {"notes": ["These values may be far off, even in sign, since it is an insulator whose Mn has 4 of one spin's d orbitals, and none of the other's, over 80% full.", "Spin–orbit coupling is added to the collinear state by second variation. In r²SCAN the spin moments within atomic spheres are Mn 3.65, Cl1 0.06 μB. This calculation leaves out the U, so its moments and gap differ from the ground state's. Without spin–orbit coupling, and on a rough k-mesh, the gap is about 0.5 eV.", "The easiest direction comes out as [−0.72 0 1]. Spins along b cost 0.375 meV per magnetic atom more, and along [0.32 0 1], the hardest, 0.380. The barrier between the first two is K = 0.227 MJ/m³.", "In meV per magnetic atom, the energy along b less that along [−0.72 0 1] is made of +0.367 from spin–orbit coupling in second variation and +0.008 from the dipolar fields between the atoms (without a sample's shape). Half the change in each element's spin–orbit energy is Cs −0.001, Li +0.000, Mn +0.473, Cl −0.102. That splits what two elements cause together equally between them, and would add up to the first part if second order were exact.", "Orbital moments are means over a site's atoms, projected on orthogonalised (Löwdin) atomic orbitals, in second variation, and positive where parallel to the atom's spin.", "The anisotropy field 2|K|/M would be 3.24 T and the hardness 3.04, but no field, magnetic hardness or energy product is given as a value where μ₀M is under 0.2 T.", "The dipolar part is summed over the spin density of the run without spin–orbit coupling. It leaves out each atom's field on itself, taking an atom to be all the points that lie nearest to it. With touching spheres as the atoms, it would be +0.012 meV per magnetic atom, in place of +0.008.", "In its projected form, r²SCAN sees the spin density only along the direction that is being tested, so a tilt of the spins away from that direction has no exchange field.", "The finest k-mesh has 400 points, with a smearing of 0.05 eV. The directions are compared by their free energies at that smearing. The PAW data and the cutoff, of 528 eV, are the defaults of the DFT code.", "The anisotropy is for 0 K, and includes the dipolar energy. We haven't tested the orbital moments against measurements. The anisotropy belongs to the distorted crystal, and can be quite different in space group P-3m1, with which the relaxation began.", "The remaining notes are on the crystal's structure and ground state.", "The crystal's relaxation began in space group P-3m1 with 10 atoms in the primitive cell, and didn't keep that symmetry.", "The magnetic order is undecided, since the lowest states are too close to rank with confidence."]}, "run_times": {"this_property": ["r²SCAN single point (10 atoms, 50 k-points, spin-polarised): 14 s on 4 vCPUs (Intel Xeon).", "NumPy and SciPy, dipolar sum over the spin density: 8 s on 4 vCPUs (Intel Xeon).", "r²SCAN single point with force-theorem magnetic anisotropy, continued from the converged state, 2 runs (10 atoms, 50 k-points, spin-polarised): 38 s and 1.9 min (400-point k-mesh for the non-self-consistent bands) on 4 vCPUs (Intel Xeon).", "Together these used 11 vCPU-minutes."]}}